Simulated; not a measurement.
{"formula": "Zr4ON3", "space_group": "Cmmm", "property": "Bader charges", "method": {"name": "r²SCAN, with Bader's analysis of the density", "program": "our DFT code", "known_error": "In our tests on over 100 crystals, our DFT code's and VASP's mean charges of an element differed by 0.01 e in the median, and by about 0.3 e at most, in perchlorates, where our DFT code's match a calculation with all the electrons."}, "notes": ["Sites are numbered by element in the order of the structure's list, and are given only where an element's atoms differ by 0.05 e or more.", "A Bader charge is not an oxidation state: in a salt it's usually smaller, and in an alloy it also counts how the atoms share the space.", "Our own script averages the atoms' charges, and gives any maximum of the density on a bond between two like atoms of a non-metal or metalloid to those atoms.", "Electrons between the atoms, as in an electride, count as an atom's unless the density has a maximum there."], "structure": {"cell": {"a": 6.481, "b": 9.189, "c": 3.252}, "sites": [["Zr", "4g", 0.2345, 0, 0], ["Zr", "4j", 0, 0.2413, 0.5], ["O", "2c", 0.5, 0, 0.5], ["N", "2d", 0, 0, 0.5], ["N", "4e", 0.25, 0.25, 0]], "relaxed_in": "r²SCAN", "starting_structure": "a calculated one from the Alexandria database"}, "values": {"mean_charges_e": {"Zr": 1.89, "O": -1.53, "N": -2.01}, "charges_of_unlike_sites_e": {"Zr1": 1.86, "Zr2": 1.92}, "mean_basin_volumes_Å3": {"Zr": 11.9, "O": 11.9, "N": 12.5}}, "ground_state": {"method": "r²SCAN", "program": "our DFT code", "energy_above_hull_meV_per_atom": 78, "magnetic_order": "none"}, "run_times": {"this_property": ["Our DFT code, r²SCAN single point with Bader charges (8 atoms, 960 k-points): 20 s on 4 vCPUs (AMD EPYC)."]}}